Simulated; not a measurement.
{"title": "A matched pair for the selective deposition of Mo: Mo(MeCp)(CO)₂(NO), with no inhibitor, on Mo(110) and on TiO₂", "precursor": "Mo(MeCp)(CO)₂(NO) [dicarbonyl(methylcyclopentadienyl)(nitrosyl)molybdenum]", "co-reactant": "H₂ [hydrogen]", "series": ["Selective deposition: each precursor, with no inhibitor, on two surfaces. The first is bare Mo(110), and the second is amorphous TiO₂ with 4.1 OH per nm²", "Selective deposition: Mo(MeCp)(CO)₂(NO) [dicarbonyl(methylcyclopentadienyl)(nitrosyl)molybdenum], with no inhibitor, on two surfaces. The first is bare Mo(110), and the second is each member in turn"], "method": "Plane-wave PAW DFT, on periodic slabs. Learned potentials quenched any glass and proposed the poses and paths, and r²SCAN+rVV10 refined the lowest, so it gives the structures, bond lengths and charges. The other functionals' energies are single points on those structures, with hybrids only where the slab has a gap. A lower pose or path may exist, and only a few sorts of first reaction were searched.", "known_errors": "Such calculations failed our test of whether they predict a measured selectivity. A kinetic rule, which we fixed beforehand, turned their energies into a call of growth on one surface, on the other, or with no selectivity. It was right for 22 of 50 published cases (44%), where always saying “no selectivity” is right for 25. Of the 25 selective cases it got 6 and had 3 backwards, and it called 9 of the other 25 selective. Where all the functionals agreed it was right for 19 of 38. On 24 further cases it got 11, as does that same guess. This tests the slabs, the energies and that rule together, and says nothing of any one energy's accuracy. The simpler comparisons of rates that are given here weren't tested themselves, and neither they nor the methods' agreement should be read as a forecast of whether or where a film grows. Each surface is one small, ideal patch, which is taken to stay as it is. A rate is that of the most reactive site that was found, however scarce, so a face with few such sites can seem as reactive as one with many. Steps, grain boundaries, dirt, later reactions, the precursor's decomposition in the gas and the growth of nuclei are left out, so a ratio of first steps' rates isn't a film's selectivity. This method's transition states missed our check against measurements: r²SCAN+rVV10 put 18 of 19, mostly of small molecules on silicon and metals, lower against the gas than experiments do, and was off by 0.38 eV on average (76% of their mean size, or 3.7 decades in a rate at 250 °C), and rev-vdW-DF2 by 0.30 eV (59%). A second check judged r²SCAN+rVV10's mean errors by pass marks that we fixed beforehand. Its measurements are mostly of small molecules, and its desorptions mostly of weakly bound ones, near 200 K. The 55 free-energy barriers to desorption from metals were 22% off, mostly too high, which passes, but is no better than guessing one value for all (rev-vdW-DF2 was 30% off, mostly too low, and misses). Without Au and Ag r²SCAN+rVV10's error is 32%, which would miss. The 31 on bare oxides and graphite were 18% off, which passes (rev-vdW-DF2 was 29% off, and misses). The 20 prefactors of desorption were 1.5 decades off, mostly too high, which only just passes, but is no better than guessing one value for all. The 16 free-energy barriers to a first reaction on metals were 26% off, mostly too low, which misses (rev-vdW-DF2 was 26% off, mostly too low, and misses). The 14 free-energy barriers to a layer's decomposition on metals were 51% off, mostly too high, which misses, and is no better than guessing one value for all (rev-vdW-DF2 was 50% off, and misses). The worst was four times too high, in a perfect layer that left its fragments no free site, and 3 more layers gave no value. The 10 chances that a precursor reacts at a collision were 4.2 decades off, too high in 8, which misses, and is no better than guessing one value for all (rev-vdW-DF2 was 4.0 decades off, too high in 8, and misses). About half of those references are our estimates from the dose that saturates a face, whereas the calculation is for its best site. The 12 chances that H₂ or CH₄ reacts at a collision with a metal were 1.6 decades off, too high in 12, which passes (rev-vdW-DF2 was 1.0 decades off, too high in 10, and passes). The 43 full layers' densities were 27% off, which misses. On metals the outcome was right for 42 of 43 molecules that react on heating, and 18 of 27 that leave whole, which misses. Another 5 of its slowest cases hadn't ended. No rate was checked for a precursor of Mo, Ru or Hf, on a native oxide, or for any precursor on a layer.", "definitions": "Energies are electronic ones, in eV, with no zero-point term. A binding energy, a top and a reaction energy count from the surface and the molecule apart, and are negative where they lie lower. A reaction's top is its highest saddle, or what stands in for one, and its products may lie higher still. Its barrier is that top above the whole molecule's bound state, as it's given. No barrier was searched between that state and the gas or a path's start, so the desorption barrier is taken as the binding's size. A reaction's values are those of the site where its path was followed, and its product may lie lower at another. A table of the fastest reaction's rates takes each method's own fastest at each temperature. A star marks what is bound to the surface, and ·H a molecule or ligand that has taken up a hydrogen.", "rates": {"about": "Rates are by transition-state theory, from each named method's energies on r²SCAN+rVV10's structures, with a value for each temperature. The spread is the range of the methods' logarithms. rev-vdW-DF2 and optB88-vdW are close kin, so their agreement shows little. Gases are ideal, with their translation, rigid rotation, symmetry number and spin. Calculated vibrations are r²SCAN+rVV10's harmonic ones, of the whole molecule and of the surface's light atoms that it engages. A small imaginary one counts as real, and any under 50 cm⁻¹ is raised to that. Estimated vibrations come from a rule of ours, which turns a gas's rigid motions into soft vibrations and is fitted to calculated ones, so their prefactors are only typical ones. On 919 calculated states, most of them outside that fit, it misses the free energy's thermal part by 12% on average (about 13-fold in a rate at 280 °C), and by far more with bulky ligands, so it's shifted to match a like calculated state where there is one. Where H₂ meets a precursor's fragment, the estimate for a top or an added product is instead the median of the like calculated ones, which misses those by 7% on average. Every site is taken to cover 0.2 nm², to match the calculated one, to ignore its neighbours and to trap each molecule that strikes it while it's empty. Desorption follows from that by detailed balance. “At once” marks a constant over kT/h, about 10¹³ s⁻¹, where this theory fails and no spread is given. A reaction's rate is how fast an unreacted site is converted for good, if that were its only reaction. A product can fall back until its by-product leaves, or until a further step uses it up, which is assumed to take a second. Only the time that a site spends unreacted is counted, so a rate can exceed that step's. An H atom that splits off an arriving molecule on a metal is assumed not to return. The rate includes the wait for a molecule, so it can't exceed the collisions, and methods that all reach that limit may still differ on the barrier. Tunnelling, other conformers and a weakly bound molecule's free gliding are left out, so the spread isn't the whole error. These are single steps on an ideal face, and not rates of growth.", "celsius": [150, 250, 350], "pressures_Pa": {"precursor": 10, "co-reactant": 100}}, "surfaces": {"Mo(110)": {"is": "bare Mo(110)", "work_function_eV": {"r²SCAN+rVV10": 4.74}}, "TiO₂": {"is": "amorphous TiO₂ with 4.1 OH per nm²", "note": "This is one patch of 1.5 nm² of one glass, whose sites differ from each other and from other patches'. It has a hollow about 5 Å deep. In r²SCAN+rVV10 its three water molecules gain 1.35, 1.05 and 0.44 eV in turn, so the last is too weakly bound to stay even in moist air, and the second would probably desorb in a hot, dry reactor.", "slab's_band_edges_from_the_vacuum_eV": {"r²SCAN+rVV10": {"highest_filled": -7.81, "lowest_empty": -4.6}, "HSE06-D3(BJ)": {"highest_filled": -8.55, "lowest_empty": -4.15}}}}, "precursor_on_the_clean_surfaces": {"Mo(110)": {"cell": "1.12 nm², 64 atoms before the gas, 3×3 k-points and 540 eV", "doubts": ["Some of these results are doubtful; see the notes after them."], "whole_molecule": {"held_by": "3 bonds between its N and the face's Mo, 3 bonds between its Mo and the face's Mo, 6 bonds between its C and the face's Mo and 5 bonds between its O and the face's Mo", "shortest_distances_Å": {"its N to the face's Mo": 2.09, "its Mo to the face's Mo": 2.8, "its C to the face's Mo": 2.18}, "its_most_stretched_bond": "N–O, by 24%", "bader_charge_of_the_bound_molecule_e": -2.99, "binding_energy_eV": {"r²SCAN+rVV10": -6.82, "rev-vdW-DF2": -6.15, "optB88-vdW": -5.97, "spread": "0.85 eV (12%)"}, "vibrations": "calculated", "desorption": {"log10_prefactor_per_second_at_250_C": 21.5, "log10_rate_constant_per_second": {"r²SCAN+rVV10": [-60.1, -44.5, -33.9], "rev-vdW-DF2": [-52.1, -38.0, -28.5], "optB88-vdW": [-50.0, -36.3, -27.0], "spread": [10.1, 8.2, 6.9]}}}, "fastest_reaction_by_r²SCAN+rVV10_at_250_C": {"equation": "Mo(MeCp)(CO)₂(NO) → O* + C₈H₇MoNO₂*", "doubts": ["Some of these results are doubtful; see the notes after them."], "sort": "scission of its N–O bond", "lengths_at_its_top_Å": {"N–O, parting": 1.6}, "bader_charge_of_the_gas's_atoms_at_its_end_e": -3.93, "barrier_eV": {"r²SCAN+rVV10": 0.05, "rev-vdW-DF2": 0.0, "optB88-vdW": -0.01, "spread": "0.06 eV"}, "reaction_energy_eV": {"r²SCAN+rVV10": -10.72, "rev-vdW-DF2": -9.84, "optB88-vdW": -9.71, "spread": "1.01 eV (9%)"}, "vibrations": "calculated", "log10_prefactor_per_second_at_250_C": 13.2, "notes_on_the_results": {"doubts": ["Its reaction energy is that of a lower form of the product, to which no way was calculated."]}}, "log10_rate_of_the_fastest_reaction_per_site_per_second": {"r²SCAN+rVV10": [4.2, 4.2, 4.1], "rev-vdW-DF2": [4.2, 4.2, 4.1], "optB88-vdW": [4.2, 4.2, 4.1], "spread": [0.0, 0.0, 0.0]}, "other_reactions": [{"equation": "Mo(MeCp)(CO)₂(NO) → Mo(MeCp)(CO)₂* + NO*", "doubts": ["Some of these results are doubtful; see the notes after them."], "r²SCAN+rVV10": {"reaction_energy_eV": -6.86}, "notes_on_the_results": {"doubts": ["Its reaction energy is that of a lower form of the product, to which no way was calculated."]}}], "notes_on_the_results": {"doubts": ["The bound molecule has a bond far longer than in the gas (N–O, by 24%), so it's only loosely called whole."]}}, "TiO₂": {"cell": "1.46 nm², 117 atoms before the gas, 1×1 k-points and 540 eV", "doubts": ["Some of these results are doubtful; see the notes after them."], "whole_molecule": {"held_by": "1 bond between its O and the face's Ti", "shortest_distances_Å": {"its O to the face's Ti": 2.26}, "bader_charge_of_the_bound_molecule_e": 0.05, "binding_energy_eV": {"r²SCAN+rVV10": -1.01, "rev-vdW-DF2": -0.8, "optB88-vdW": -1.12, "HSE06-D3(BJ)": -1.21, "ωB97M-V": -1.14, "spread": "0.41 eV (41%)"}, "vibrations": "calculated", "desorption": {"log10_prefactor_per_second_at_250_C": 18.2, "log10_rate_constant_per_second": {"r²SCAN+rVV10": [7.4, 9.5, 10.9], "rev-vdW-DF2": [9.9, 11.5, 12.6], "optB88-vdW": [6.2, 8.5, 10.0], "HSE06-D3(BJ)": [5.2, 7.7, 9.3], "ωB97M-V": [5.9, 8.3, 9.9], "spread": [4.7, 3.8, 3.3]}}}, "fastest_reaction_by_r²SCAN+rVV10_at_250_C": {"equation": "O–H* + Mo(MeCp)(CO)₂(NO) → O–Mo(CO)₂(NO)* + MeCpH", "sort": "exchange of its MeCp with the face's O–H", "lengths_at_its_top_Å": {"O–H, parting": 1.26, "H–C, forming": 1.34, "Mo–O, forming": 2.1}, "barrier_eV": {"r²SCAN+rVV10": 1.09, "rev-vdW-DF2": 1.03, "optB88-vdW": 1.02, "HSE06-D3(BJ)": 1.19, "spread": "0.17 eV (16%)"}, "reaction_energy_with_the_by_product_in_the_gas_eV": {"r²SCAN+rVV10": 0.62, "rev-vdW-DF2": 0.65, "optB88-vdW": 0.45, "HSE06-D3(BJ)": 0.55, "spread": "0.20 eV (32%)"}, "desorption_barrier_of_the_by_product_eV": {"r²SCAN+rVV10": 1.13, "rev-vdW-DF2": 1.04, "optB88-vdW": 1.22, "HSE06-D3(BJ)": 1.14, "spread": "0.18 eV (16%)"}, "vibrations": "calculated", "log10_prefactor_per_second_at_250_C": 12.8}, "log10_rate_of_the_fastest_reaction_per_site_per_second": {"r²SCAN+rVV10": [-4.2, -2.8, -2.1], "rev-vdW-DF2": [-4.5, -3.5, -3.1], "optB88-vdW": [-2.1, -1.2, -0.7], "HSE06-D3(BJ)": [-3.3, -2.1, -1.5], "spread": [2.4, 2.3, 2.4]}, "other_reactions": [{"equation": "Mo(MeCp)(CO)₂(NO) → Mo(MeCp)(CO)(NO)* + CO", "r²SCAN+rVV10": {"reaction_energy_with_the_by_product_in_the_gas_eV": 0.35, "the_same_with_the_product_settled_to_a_lower_form_which_the_rates_do_not_use_eV": 0.21}}, {"equation": "Mo(MeCp)(CO)₂(NO) → Mo(CO)₂(NO)* + MeCp*", "doubts": ["Some of these results are doubtful; see the notes after them."], "r²SCAN+rVV10": {"reaction_energy_eV": -0.32}, "notes_on_the_results": {"doubts": ["At 250 °C its product mostly falls back.", "Its saddle is very loose, or another motion's.", "A path with a saddle 0.41 eV lower was passed over, for its poorer product or its other stages.", "Its reaction energy is that of a lower form of the product, to which no way was calculated."]}}], "notes_on_the_results": {"doubts": ["D3's coefficients for Mo switch near these structures, by a step of about 0.08 eV for each such atom, so HSE06-D3(BJ)'s values are less sure."]}}}, "co_reactant_on_the_clean_surface": {"Mo(110)": {"cell": "1.12 nm², 64 atoms before the gas, 3×3 k-points and 510 eV", "whole_molecule": {"held_by": "2 bonds between its H and the face's Mo", "shortest_distances_Å": {"its H to the face's Mo": 1.88}, "its_most_stretched_bond": "H–H, by 17%", "bader_charge_of_the_bound_molecule_e": -0.17, "binding_energy_eV": {"r²SCAN+rVV10": -0.5, "rev-vdW-DF2": -0.4, "optB88-vdW": -0.35, "spread": "0.15 eV (30%)"}, "vibrations": "calculated", "desorption": {"log10_prefactor_per_second_at_250_C": 14.5, "log10_rate_constant_per_second": {"r²SCAN+rVV10": [9.2, 10.2, 10.9], "rev-vdW-DF2": [10.3, 11.1, 11.7], "optB88-vdW": [10.9, 11.6, 12.1], "spread": [1.7, 1.4, 1.2]}}}, "fastest_reaction_by_r²SCAN+rVV10_at_250_C": {"equation": "H₂ → H* + H*", "sort": "scission of its H–H bond", "lengths_at_its_top_Å": {"H–H, parting": 1.06}, "bader_charge_of_the_gas's_atoms_at_its_end_e": -0.98, "barrier_eV": {"r²SCAN+rVV10": 0.05, "rev-vdW-DF2": 0.07, "optB88-vdW": 0.08, "spread": "0.03 eV"}, "top_eV": {"r²SCAN+rVV10": -0.45, "rev-vdW-DF2": -0.34, "optB88-vdW": -0.27, "spread": "0.18 eV (40%)"}, "reaction_energy_eV": {"r²SCAN+rVV10": -1.62, "rev-vdW-DF2": -1.41, "optB88-vdW": -1.33, "spread": "0.29 eV (18%)"}, "vibrations": "calculated"}, "log10_rate_of_the_fastest_reaction_per_site_per_second": {"r²SCAN+rVV10": [6.3, 6.2, 6.2], "rev-vdW-DF2": [6.3, 6.2, 6.1], "optB88-vdW": [6.2, 6.2, 6.1], "spread": [0.1, 0.0, 0.1]}}}, "co_reactant_on_what_the_precursor_leaves_at_250_C": {"TiO₂": {"the_fragment": "It's the product of O–H* + Mo(MeCp)(CO)₂(NO) → O–Mo(CO)₂(NO)* + MeCpH. The fragment is taken as given. By r²SCAN+rVV10 at 250 °C and 10 Pa it forms at 10^-2.8 s⁻¹ for each site. An atom that is called the face's may be the fragment's.", "cell": "1.46 nm², 123 atoms before the gas, 1×1 k-points and 540 eV", "doubts": ["Some of these results are doubtful; see the notes after them."], "whole_molecule": {"held_by": "no bond or hydrogen bond, going by distances", "shortest_distances_Å": {"its H to the face's Mo": 2.13}, "its_most_stretched_bond": "H–H, by 3%", "bader_charge_of_the_bound_molecule_e": 0.02, "binding_energy_eV": {"r²SCAN+rVV10": -0.35, "rev-vdW-DF2": -0.3, "optB88-vdW": -0.34, "HSE06-D3(BJ)": -0.42, "spread": "0.12 eV (34%)"}, "vibrations": "estimated", "desorption": {"log10_rate_constant_per_second": {"r²SCAN+rVV10": ["at once", "at once", "at once"], "rev-vdW-DF2": ["at once", "at once", "at once"], "optB88-vdW": ["at once", "at once", "at once"], "HSE06-D3(BJ)": ["at once", "at once", "at once"]}}}, "fastest_reaction_by_r²SCAN+rVV10_at_250_C": {"equation": "Mo(CO)₂(NO)* + H₂ → MoH(CO)₂(NO)* + H*, with that H on an atom that held the fragment", "doubts": ["Some of these results are doubtful; see the notes after them."], "sort": "scission of its H–H bond across the fragment's bond to the face", "lengths_at_its_top_Å": {"H–H, parting": 1.04, "H–O, forming": 1.23, "Mo–H, forming": 1.98}, "bader_charge_of_the_gas's_atoms_at_its_end_e": 0.1, "barrier_eV": {"r²SCAN+rVV10": 0.91, "rev-vdW-DF2": 0.97, "optB88-vdW": 1.03, "HSE06-D3(BJ)": 1.03, "spread": "0.12 eV (13%)"}, "top_eV": {"r²SCAN+rVV10": 0.56, "rev-vdW-DF2": 0.66, "optB88-vdW": 0.69, "HSE06-D3(BJ)": 0.61, "spread": "0.13 eV (23%)"}, "reaction_energy_eV": {"r²SCAN+rVV10": -0.35, "rev-vdW-DF2": -0.21, "optB88-vdW": -0.2, "HSE06-D3(BJ)": -0.38, "spread": "0.18 eV (51%)"}, "vibrations": "calculated and estimated", "log10_prefactor_per_second_at_250_C": 14.1, "notes_on_the_results": {"doubts": ["By r²SCAN+rVV10 at 250 °C its product mostly falls back, so its rate rests on the assumed further step, and would be higher if that is quicker."]}}, "log10_rate_of_the_fastest_reaction_per_site_per_second": {"r²SCAN+rVV10": [-6.9, -7.4, -7.8], "rev-vdW-DF2": [-8.7, -8.8, -8.9], "optB88-vdW": [-8.8, -8.9], "HSE06-D3(BJ)": [-6.6, -7.1, -7.5]}, "other_reactions": [{"equation": "Mo(CO)₂(NO)* + H₂ → Mo(CO)(NO)(H₂)* + CO", "r²SCAN+rVV10": {"reaction_energy_with_the_by_product_in_the_gas_eV": 1.38}}], "notes_on_the_results": {"doubts": ["D3's coefficients for Mo switch near these structures, by a step of about 0.10 eV for each such atom, so HSE06-D3(BJ)'s values are less sure."]}}}, "comparison": {"about": "These are calculated steps on ideal slabs, and no forecast of whether or where a film grows, even where the methods agree. A rule that we built on such steps called 22 of 50 published cases of selective deposition rightly (44%), where always saying “no selectivity” gets 25. What follows comes from the same states as the rates above. The precursor's uptake is how often an empty site gains it for at least a second. Where the bound molecule stays that long, every collision is assumed to count, less any that a calculated saddle before that state turns back. Otherwise it's the collisions times the chance of its likeliest reaction that leaves its central atom there. It has a range where a product can fall back or carry that atom off, or where the whole molecule, if it ignored its neighbours, would fill most sites but leaves within a second, as the further step that uses that state up takes a second or no time. Where r²SCAN+rVV10 has a by-product leave within that second, its calculated exit is the further step, and gives no range.", "log10_of_the_precursor's_uptake_on_Mo(110)_over_that_on_TiO₂": {"r²SCAN+rVV10": [8.4, 7.0, 6.3], "rev-vdW-DF2": [8.7, 7.7, 7.2], "optB88-vdW": [6.3, 5.3, 4.8], "spread": [2.4, 2.4, 2.4]}, "at_250_C": "By r²SCAN+rVV10, on Mo(110) the precursor binds by 6.8 eV and stays, and is assumed to be taken up at every collision, which is an upper limit, as any barrier on its way in is left out. On Mo(110) its bound state already has a bond far longer than in the gas, and so is partly reacted. On TiO₂ the precursor is taken up by reacting (O–H* + Mo(MeCp)(CO)₂(NO) → O–Mo(CO)₂(NO)* + MeCpH), at about 10^-3 s⁻¹. Its calculated uptake is at least tenfold faster on Mo(110) by all 3 methods."}, "run_times": {"about": "Measured hours of all the calculations that this pair draws on, most of which other records share. A card is a GPU.", "programs": ["dft", "dft", "PET-MAD-S 1.6.0", "dft-python", "simple-dftd3 1.7"], "r²SCAN+rVV10": {"core_hours": 880.61}, "rev-vdW-DF2": {"core_hours": 45.76}, "optB88-vdW": {"core_hours": 68.69}, "HSE06-D3(BJ)": {"core_hours": 116.99, "card_hours": 0.01}, "ωB97M-V": {"core_hours": 48.92, "card_hours": 0.02}, "searches, and other runs": {"core_hours": 311.89, "card_hours": 0.16}}}